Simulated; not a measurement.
{"formula": "Ir3InB2", "space_group": "Pmma", "property": "Mössbauer parameters", "of": {"nucleus": "193Ir"}, "method": {"name": "r²SCAN", "program": "dft", "known_error": "These runs use's own PAW data, which differ from the ground state's."}, "notes": ["Spin–orbit coupling is left out, which can move the gradients at and beside Ir and In. In our tests it moved some heavy elements' by next to nothing, and Bi's in Bi₂Se₃ by over half.", "Where the asymmetry is near 1, the signs and Vzz's axis say little."], "structure": {"cell": {"a": 5.695, "b": 2.925, "c": 9.212}, "sites": [["Ir", "2a", 0, 0, 0], ["Ir", "4j", 0.0025, 0.5, 0.2718], ["In", "2e", 0.25, 0, 0.5093], ["B", "2e", 0.25, 0, 0.1944], ["B", "2f", 0.25, 0.5, 0.8965]], "relaxed_in": "r²SCAN", "starting_structure": "a calculated one from the Alexandria database"}, "values": {"sites": {"Ir1": {"isomer_shift_mm_per_s": -0.97, "quadrupole_splitting_mm_per_s": 0.9, "Vzz_1e21_V_per_m2": 5.85, "asymmetry": 0.04, "Vzz_axis": "along a"}, "Ir2": {"isomer_shift_mm_per_s": -0.78, "quadrupole_splitting_mm_per_s": -1.44, "Vzz_1e21_V_per_m2": -8.44, "asymmetry": 0.82, "Vzz_axis": "at 39° to its shortest bond (to B)"}}, "mean_isomer_shift_mm_per_s": -0.84}, "ground_state": {"method": "r²SCAN", "program": "dft", "energy_above_hull_meV_per_atom": 57, "magnetic_order": "none"}, "notes_on_the_results": {"notes": ["The parameters are for atoms at rest. Velocities are for the γ ray of 73 keV. The splitting has the sign of eQVzz, for the ground level's tabulated quadrupole moment Q of +751 mb (Stone, IAEA, INDC(NDS)-0833, 2021). A site's number counts its element's sites in the structure's order.", "By Löwdin's projections in the DFT code, Ir1's d orbitals hold 7.79 electrons, and dxy + dx²−y² − (dxz + dyz)/2 − dz² is +0.29, with z along the axis of Vzz; Ir2's d orbitals hold 7.96 electrons, and dxy + dx²−y² − (dxz + dyz)/2 − dz² is +0.18, with z along the axis of Vzz. These counts move charge from anions to cations, so they compare only between sites with like neighbours, and to about 0.03 electron. A positive imbalance makes Vzz more positive, but uneven p orbitals, which aren't counted, often outweigh it.", "The isomer shift is against Ir metal, from the density at the nucleus by a straight line that is fitted to the measured shifts of 7 sites. So few sites make the known error itself unsure, and five of them are complex ions, which we calculated in salts of our own choice."]}, "run_times": {"this_property": ["r²SCAN single point with electric field gradients (12 atoms, 1,200 k-points): 22 s on 4 vCPUs (AMD EPYC).", "r²SCAN single point with electric field gradients on a coarser k-mesh as a check (12 atoms, 576 k-points): 34 s on 4 vCPUs (Intel Xeon).", "r²SCAN single point (12 atoms, 576 k-points): 44 s on 4 vCPUs (AMD EPYC).", "Together these used 6.7 vCPU-minutes."]}}